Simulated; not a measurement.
{"formula": "CrMoO4Cl", "space_group": "C2/m", "property": "relaxed structure and formation energy", "method": {"name": "r²SCAN+U (U = 1 eV on Cr and 2.7 eV on Mo)", "program": "dft", "known_error": "On oxides and halides with a U in our tests, it missed measured formation enthalpies by 0.03 eV per atom and volumes by 1% on average. Its competing phases and elements may have used any of our builds. Put on one zero, their energies agreed within 0.13 meV per atom in nine of ten, but about one magnetic run in fifty ended in another state."}, "notes": ["A learned potential took the relaxation's first steps, and DFT finished it. No distortion of lower symmetry was looked for, except any that an order of spins or orbitals brings, so the crystal may be unstable against one.", "The hull is built from a list of measured and predicted phases of these elements, in the same method. Most of those were relaxed by a learned potential and then loosely by DFT, which in a few left the potential's cell as it was.", "The energies of the metals with a U, and of O₂, F₂ and Cl₂, each have a shift that is fitted to measured formation enthalpies.", "A label such as O1 counts that element's sites, in the structure's order.", "The formation energy is relative to Cr's fitted energy, Mo's fitted energy, O₂'s fitted energy and Cl₂'s fitted energy.", "Our list of phases has no other structure of this formula, so none was compared.", "Its gap is called direct or indirect in the zone of the magnetic cell, which is twice as large as the crystal's primitive cell and folds its bands.", "In our tests on oxides, the gap in r²SCAN with a U missed measured ones by 0.5 eV on average, and was about as often too wide as too narrow.", "r²SCAN+U can choose the wrong magnetic order, or give one to a crystal that really has none."], "structure": {"cell": {"a": 8.855, "b": 6.736, "c": 8.822, "beta": 119.07}, "sites": [["Cr", "4i", 0.0432, 0, 0.216], ["Mo", "4i", 0.3098, 0, 0.6746], ["O", "4i", 0.1214, 0, 0.6951], ["O", "4i", 0.2457, 0, 0.4501], ["O", "8j", 0.0612, 0.2897, 0.2261], ["Cl", "4i", 0.2005, 0, 0.0647]], "relaxed_in": "r²SCAN+U (U = 1 eV on Cr and 2.7 eV on Mo)", "before_relaxation": {"source": "a calculated one from the Alexandria database", "space_group": "C2/m", "cell": {"a": 9.084, "b": 6.864, "c": 9.001, "beta": 119.64}, "sites": [["Cr", "4i", 0.0408, 0, 0.215], ["Mo", "4i", 0.3111, 0, 0.677], ["O", "4i", 0.127, 0, 0.7013], ["O", "4i", 0.242, 0, 0.4517], ["O", "8j", 0.0589, 0.2902, 0.2249], ["Cl", "4i", 0.1978, 0, 0.0679]]}}, "values": {"formation_energy_eV_per_atom": -1.927, "energy_above_hull_meV_per_atom": 13, "band_gap_eV": 2.65, "gap_is_direct": false, "least_direct_gap_eV": 2.66, "density_g_per_cm3": 3.57, "volume_Å3_per_atom": 16.43, "magnetic_order": "antiferromagnetic", "kind_of_order_is_decided_in_this_method": true, "net_moment_μB_per_formula_unit": 0.0, "dimensions_of_bonding": 3, "is_polar": false, "nearest_neighbours_Å": {"Mo–O": 1.76, "Cr–O": 1.96, "Cr–Cl": 2.35}, "neighbours": {"Cr": "4 O (3 at 1.96 and 1 at 1.97 Å) and 2 Cl at 2.35 and 2.37 Å [CrO₄Cl₂ octahedron, angles 84 to 96°]", "Mo": "4 O (3 at 1.76 and 1 at 1.78 Å) [MoO₄ tetrahedron]", "O1": "1 Mo at 1.76 Å and 1 Cr at 1.96 Å (Mo–O–Cr 165°)", "O2": "1 Mo at 1.78 Å and 1 Cr at 1.97 Å (Mo–O–Cr 143°)", "O3": "1 Mo at 1.76 Å and 1 Cr at 1.96 Å (Mo–O–Cr 147°)", "Cl": "2 Cr at 2.35 and 2.37 Å (96° apart)"}, "shortest_distances_of_other_pairs_Å": {"Cr–Cr": 3.5, "Cr–Mo": 3.56}, "lowest_mixture_of_other_formulas": [{"formula": "Cr2Mo3O12", "space_group": "Pbcn", "share_of_atoms": 0.809, "formation_energy_eV_per_atom": -2.062, "structure_is_from": "the Materials Project"}, {"formula": "CrCl3", "space_group": "R-3", "share_of_atoms": 0.191, "formation_energy_eV_per_atom": -1.42, "structure_is_from": "the Materials Project"}], "energy_above_that_mixture_meV_per_atom": 13}, "notes_on_the_results": {"notes": ["Through its 4 O and 2 Cl, Cr shares an edge with 1 Cr, and corners with 4 Mo. Through its 4 O, Mo shares corners with 4 Cr.", "The relaxed crystal is itself among the listed phases, one from Alexandria.", "Occupations of the d shells' natural orbitals, out of 1 for each spin, with U = 1 eV on Cr and 2.7 eV on Mo: Cr, majority 0.97 × 2, 0.96, 0.32, 0.30 and minority 0.24, 0.23, 0.09 × 2, 0.08; Mo, majority 0.42 × 2, 0.39, 0.38 × 2 and minority 0.40 × 2, 0.38 × 2, 0.37."]}, "run_times": {"relaxation_and_ground_state": ["The learned potential PET-OMat, first guess at the structure, which DFT may not use (14 atoms): 9 s on 4 vCPUs (AMD EPYC).", "r²SCAN+U single point, 7 runs (14 atoms): from 8 s (50 k-points, spin-polarised, light settings) to 24 s (48 k-points, spin-polarised) on 4 vCPUs, summing to 1.8 min.", "r²SCAN+U single point, 13 runs (spin-polarised): from 10 s (28 atoms, 25 k-points, light settings) to 49 s (28 atoms, 96 k-points) on 16 vCPUs (Intel Xeon), summing to 3.8 min.", "r²SCAN+U relaxation (14 atoms, 48 k-points, spin-polarised, 6 steps): 21 s on 16 vCPUs (Intel Xeon).", "r²SCAN+U single point with band energies, 3 runs (28 atoms, 96 k-points, spin-polarised): from 64 s (bands at 61 k-points) to 69 s (bands at 114 k-points) on 16 vCPUs (Intel Xeon), summing to 3.3 min.", "Together these used 2.1 vCPU-hours."]}}